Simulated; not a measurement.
{"formula": "Li4GeO4", "space_group": "Cmcm", "property": "surface energy and band edges", "of": {"face": "(1 1 0)", "termination": "Li, with 2 Li at 0.19 Å beneath it as cut"}, "method": {"name": "r²SCAN on a slab, with HSE06 for the band edges that are marked so", "program": "dft", "known_error": "In our tests on ten faces, ionisation energies were on average 0.4 eV off in HSE06 and 0.8 in r²SCAN, and up to 1.1 and 1.7 too low (MgO), and seven faces' affinities 0.3 and 0.4 eV off on average, and up to 0.9 and 1.2; the surface energy is untested."}, "notes": ["The band edges are the crystal's own, and leave out the face's states in the gap.", "The cut breaks 18.7 Li–O (1.95 to 2.11 Å) bonds per nm², for the two new faces together.", "The slab is bare and stoichiometric. A learned potential (PET-OMat) chose its cut and starting positions, from which r²SCAN relaxed it, with its middle held. A reconstruction may have been missed.", "The remaining notes are on the crystal's structure and ground state.", "The gap in r²SCAN is typically 20 to 30% too narrow, by our tests."], "caution": "Some of these results are doubtful; see the notes after them.", "structure": {"cell": {"a": 7.754, "b": 7.307, "c": 6.038}, "sites": [["Li", "8e", 0.1612, 0, 0], ["Li", "8g", 0.1474, 0.2721, 0.25], ["Ge", "4c", 0, 0.6601, 0.25], ["O", "8f", 0, 0.2042, 0.5067], ["O", "8g", 0.1951, 0.5366, 0.25]], "relaxed_in": "r²SCAN", "starting_structure": "a measured one from the Crystallography Open Database", "slab": {"atoms": 54, "thickness_A": 16.0, "surface_cell": {"a": 5.33, "b": 6.04, "gamma": 90.0}}}, "values": {"surface_energy_J_per_m2": 0.63, "ionisation_energy_eV": 5.47, "electron_affinity_eV": 0.42, "ionisation_energy_hse06_eV": 6.25, "electron_affinity_hse06_eV": 0.06, "gap_at_face_eV": 4.52, "filled_surface_states_above_valence_top_eV": 0.11, "empty_surface_states_below_conduction_bottom_eV": 0.4, "tensile_surface_stress_averaged_over_directions_N_per_m": 0.4, "outer_atoms_move_out_from_slab_middle_A": {"Li": -0.13}}, "ground_state": {"method": "r²SCAN", "program": "dft", "energy_above_hull_meV_per_atom": 0, "magnetic_order": "none"}, "notes_on_the_results": {"notes": ["The lowest of the face's empty states lies only 0.83 eV under the vacuum level, and so may reach well outside the face.", "The remaining notes are on the crystal's structure and ground state.", "Learned potentials relaxed some other structures of this formula and put them higher, and DFT didn't calculate them, so one may still be lower."]}, "run_times": {"this_property": ["The learned potential PET-OMat, first guess at the structure, which DFT may not use (18 atoms): 9 s on 4 vCPUs (Intel Xeon).", "The learned potential PET-OMat, screening and relaxations of candidate slabs, 3 runs (at most 128 atoms): from 95 s (1 face) to 3.9 min (12 faces) on 16 vCPUs, summing to 7.8 min.", "r²SCAN relaxation in a fixed cell, 7 runs (cell with vacuum): from 12 s (36 atoms, 12 k-points, 4 steps) to 2.1 min (144 atoms, 8 k-points, 6 steps) on 16 vCPUs, summing to 5.3 min.", "r²SCAN relaxation in a fixed cell (90 atoms, 8 k-points, cell with vacuum, 5 steps): 5 s on one H100 GPU.", "r²SCAN single point, 6 runs: from 12 s (18 atoms, 80 k-points) to 70 s (54 atoms, 12 k-points, cell with vacuum) on 4 vCPUs (Intel Xeon), summing to 2.8 min.", "r²SCAN single point, 9 runs (cell with vacuum): from 9 s (54 atoms, 6 k-points) to 73 s (144 atoms, 8 k-points) on 16 vCPUs, summing to 4.5 min.", "r²SCAN single point with band energies, 4 runs (cell with vacuum): from 40 s (54 atoms, 16 k-points, bands at 22 k-points) to 2.1 min (90 atoms, 12 k-points, bands at 29 k-points) on 16 vCPUs (Intel Xeon), summing to 5.9 min.", "r²SCAN single point with band energies, 2 runs (18 atoms, bands at 1 k-point): 8 s (32 k-points) and 8 s (48 k-points) on 4 vCPUs (Intel Xeon).", "HSE06 single point (18 atoms, 32 k-points): 12 s on 16 vCPUs (AMD EPYC).", "HSE06 single point, 4 runs (cell with vacuum): from 26 s (36 atoms, 6 k-points) to 1.9 min (90 atoms, 3 k-points) on 16 vCPUs (Intel Xeon), summing to 5.2 min.", "Together these used 7.9 vCPU-hours and 5 s of an H100.", "These runs were for 4 cuts of its faces together."]}}